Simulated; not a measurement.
{"formula": "RbAlSiO4", "space_group": "Pna2_1", "property": "phonon spectrum", "method": {"name": "harmonic phonons by finite displacements in r²SCAN", "program": "The DFT code for the forces and phonopy 4.13 for the interpolation, with our own scripts for the force constants and sums", "known_error": "In our tests of r²SCAN on insulators without moments, the highest optical frequency at Γ, without any longitudinal shift, was typically 1.3% from the measured one (91 crystals) and the entropy at 298 K 1.2% (62), with nine in ten within about 6 and 4%, but one soft polar mode was 30% too low."}, "notes": ["The force constants are from frozen waves at 8 distinct wavevectors, on a superlattice that is at least 10 Å across.", "The LO–TO splitting is from Born charges and ε∞ found by perturbation theory with r²SCAN.", "The optical frequencies at Γ are without the shift of the longitudinal modes.", "The sums over the modes are given whether or not the crystal survives to each temperature, and leave out anharmonicity and thermal expansion.", "An instability between the calculated wavevectors could be missed, as could a weak one to a uniform strain.", "The Debye temperature is that of a Debye spectrum with the same mean frequency, and can lie far from the usual one, which rests on the sound waves.", "The dispersion's lines are in the reciprocal axes of the conventional cell, and run from Γ up to the wave that doubles the primitive cell. A point with * is interpolated, which is least sure for the lowest branches, and can make a real mode imaginary. At ζ = 0 the longitudinal modes have their shift for that direction.", "Wavevectors q are in the reciprocal axes of the conventional cell.", "The remaining notes are on the crystal's structure and ground state.", "The gap in r²SCAN is typically 20 to 30% too narrow, by our tests."], "structure": {"cell": {"a": 8.756, "b": 9.209, "c": 5.324}, "sites": [["Rb", "4a", 0.0011, 0.2065, 0], ["Al", "4a", 0.1875, 0.5832, 0.0196], ["Si", "4a", 0.1934, 0.416, 0.52], ["O", "4a", 0.0097, 0.415, 0.5184], ["O", "4a", 0.2423, 0.9595, 0.743], ["O", "4a", 0.2429, 0.0337, 0.2237], ["O", "4a", 0.2476, 0.7564, 0.1024]], "relaxed_in": "r²SCAN", "starting_structure": "a calculated one from the Materials Project"}, "values": {"has_imaginary_modes": false, "highest_frequency_cm-1": 1170, "optical_frequencies_at_gamma_cm-1": [29, 49, 50, 51, 54, 66, 72, 74, 77, 78, 82, 84, 89, 93, 95, 103, 111, 128, 147, 166, 167, 176, 192, 201, 214, 217, 226, 249, 265, 265, 281, 293, 303, 326, 336, 340, 358, 363, 369, 378, 383, 385, 386, 396, 434, 435, 445, 447, 450, 450, 471, 540, 549, 600, 609, 620, 675, 677, 680, 685, 690, 698, 707, 730, 758, 944, 944, 944, 945, 954, 965, 983, 1005, 1015, 1032, 1032, 1062, 1067, 1104, 1120, 1131], "highest_longitudinal_frequency_at_gamma_cm-1": 1170, "frequencies_at_zone_boundary_cm-1": {"q = (1/2, 0, 0)": [40, 40, 42, 42, 53, 53, 59, 59, 65, 65, 73, 73, 85, 85, 91, 91, 93, 93, 110, 110, 125, 125, 161, 161, 182, 182, 212, 212, 217, 217, 262, 262, 271, 271, 299, 299, 332, 332, 354, 354, 365, 365, 375, 375, 400, 400, 416, 416, 433, 433, 444, 444, 465, 465, 561, 561, 612, 612, 652, 652, 679, 679, 689, 689, 702, 702, 741, 741, 943, 943, 945, 945, 959, 959, 994, 994, 1026, 1026, 1057, 1057, 1088, 1088, 1155, 1155], "q = (0, 1/2, 0)": [45, 45, 50, 50, 53, 53, 55, 55, 78, 78, 83, 83, 90, 90, 93, 93, 100, 100, 116, 116, 139, 139, 149, 149, 165, 165, 217, 217, 227, 227, 242, 242, 262, 262, 295, 295, 337, 337, 351, 351, 361, 361, 381, 381, 390, 390, 429, 429, 438, 438, 444, 444, 486, 486, 551, 551, 590, 590, 658, 658, 678, 678, 691, 691, 701, 701, 745, 745, 944, 944, 945, 945, 969, 969, 1000, 1000, 1024, 1024, 1065, 1065, 1101, 1101, 1128, 1128], "q = (0, 1/2, 1/2)": [47, 47, 52, 52, 54, 54, 66, 66, 79, 79, 81, 81, 88, 88, 93, 93, 108, 108, 142, 142, 174, 174, 175, 175, 199, 199, 219, 219, 258, 258, 262, 262, 296, 296, 309, 309, 318, 318, 333, 333, 360, 360, 361, 361, 401, 401, 415, 415, 439, 439, 445, 445, 459, 459, 540, 540, 572, 572, 646, 646, 686, 686, 695, 695, 714, 714, 728, 728, 955, 955, 964, 964, 980, 980, 1008, 1008, 1027, 1027, 1063, 1063, 1091, 1091, 1110, 1110], "q = (1/2, 1/2, 0)": [49, 49, 49, 49, 50, 50, 60, 60, 78, 78, 82, 82, 85, 85, 91, 91, 99, 99, 120, 120, 147, 147, 154, 154, 160, 160, 207, 207, 218, 218, 240, 240, 266, 266, 303, 303, 344, 344, 348, 348, 365, 365, 381, 381, 383, 383, 419, 419, 440, 440, 460, 460, 460, 460, 562, 562, 616, 616, 651, 651, 677, 677, 695, 695, 696, 696, 735, 735, 944, 944, 945, 945, 974, 974, 984, 984, 1031, 1031, 1057, 1057, 1086, 1086, 1152, 1152], "q = (0, 0, 1/2)": [49, 49, 53, 53, 68, 68, 74, 74, 81, 81, 83, 83, 85, 85, 109, 109, 148, 148, 156, 156, 176, 176, 176, 176, 195, 195, 199, 199, 223, 223, 258, 258, 286, 286, 294, 294, 329, 329, 332, 332, 354, 354, 368, 368, 414, 414, 416, 416, 439, 439, 445, 445, 483, 483, 532, 532, 564, 564, 635, 635, 685, 685, 699, 699, 718, 718, 730, 730, 959, 959, 960, 960, 979, 979, 1012, 1012, 1032, 1032, 1057, 1057, 1090, 1090, 1109, 1109], "q = (1/2, 1/2, 1/2)": [50, 50, 51, 51, 62, 62, 63, 63, 77, 77, 79, 79, 88, 88, 88, 88, 124, 124, 127, 127, 177, 177, 177, 177, 198, 198, 204, 204, 260, 260, 271, 271, 291, 291, 300, 300, 326, 326, 328, 328, 368, 368, 376, 376, 395, 395, 401, 401, 441, 441, 442, 442, 494, 494, 498, 498, 618, 618, 624, 624, 694, 694, 695, 695, 709, 709, 718, 718, 955, 955, 965, 965, 986, 986, 989, 989, 1045, 1045, 1051, 1051, 1103, 1103, 1106, 1106], "q = (1/2, 0, 1/2)": [51, 51, 51, 51, 70, 70, 70, 70, 79, 79, 79, 79, 99, 99, 99, 99, 151, 151, 151, 151, 178, 178, 178, 178, 202, 202, 202, 202, 226, 226, 226, 226, 296, 296, 296, 296, 328, 328, 328, 328, 367, 367, 367, 367, 413, 413, 413, 413, 444, 444, 444, 444, 500, 500, 500, 500, 609, 609, 609, 609, 694, 694, 694, 694, 719, 719, 719, 719, 959, 959, 959, 959, 990, 990, 990, 990, 1047, 1047, 1047, 1047, 1104, 1104, 1104, 1104]}, "dispersion_cm-1": {"(ζ, 0, 0)": {"ζ = 0": [0, 0, 0, 29, 49, 50, 51, 54, 66, 72, 77, 78, 82, 84, 89, 93, 93, 95, 103, 111, 135, 147, 166, 167, 176, 192, 201, 214, 217, 226, 249, 265, 266, 281, 294, 303, 326, 336, 340, 358, 363, 375, 378, 383, 385, 396, 399, 434, 435, 445, 448, 450, 450, 471, 540, 555, 600, 620, 648, 675, 678, 680, 685, 690, 698, 707, 731, 758, 944, 944, 945, 945, 954, 965, 983, 1011, 1015, 1032, 1062, 1063, 1067, 1104, 1131, 1170], "ζ = 1/4*": [25, 30, 33, 38, 45, 52, 52, 56, 63, 72, 75, 79, 82, 83, 91, 91, 93, 95, 104, 114, 125, 142, 164, 173, 173, 180, 204, 215, 218, 228, 254, 257, 272, 278, 295, 302, 328, 334, 345, 357, 367, 368, 376, 378, 391, 401, 403, 430, 436, 439, 441, 446, 457, 470, 554, 557, 596, 632, 637, 670, 678, 680, 687, 690, 699, 705, 733, 753, 944, 944, 945, 945, 956, 963, 986, 1003, 1021, 1030, 1055, 1063, 1076, 1098, 1140, 1166], "ζ = 1/2": [40, 40, 42, 42, 53, 53, 59, 59, 65, 65, 73, 73, 85, 85, 91, 91, 93, 93, 110, 110, 125, 125, 161, 161, 182, 182, 212, 212, 217, 217, 262, 262, 271, 271, 299, 299, 332, 332, 354, 354, 365, 365, 375, 375, 400, 400, 416, 416, 433, 433, 444, 444, 465, 465, 561, 561, 612, 612, 652, 652, 679, 679, 689, 689, 702, 702, 741, 741, 943, 943, 945, 945, 959, 959, 994, 994, 1026, 1026, 1057, 1057, 1088, 1088, 1155, 1155]}, "(0, ζ, 0)": {"ζ = 0": [0, 0, 0, 29, 49, 50, 54, 58, 66, 72, 74, 77, 78, 82, 85, 93, 95, 102, 110, 112, 128, 147, 166, 167, 176, 192, 201, 214, 217, 226, 249, 265, 265, 281, 293, 303, 326, 336, 340, 358, 363, 369, 378, 383, 385, 386, 406, 434, 445, 447, 449, 450, 450, 500, 542, 549, 600, 609, 620, 675, 677, 684, 685, 696, 698, 707, 731, 758, 944, 945, 945, 945, 954, 983, 994, 1005, 1015, 1032, 1062, 1067, 1102, 1104, 1120, 1132], "ζ = 1/4*": [30, 32, 37, 41, 49, 54, 64, 65, 66, 71, 76, 78, 83, 86, 88, 94, 95, 104, 110, 111, 126, 147, 153, 156, 183, 193, 202, 213, 225, 231, 231, 244, 270, 274, 295, 308, 329, 340, 341, 351, 360, 374, 374, 379, 383, 402, 409, 434, 440, 443, 446, 448, 466, 497, 545, 550, 596, 596, 637, 673, 677, 680, 687, 696, 698, 705, 735, 754, 944, 944, 945, 945, 959, 979, 995, 1004, 1018, 1029, 1063, 1067, 1102, 1102, 1123, 1131], "ζ = 1/2": [45, 45, 50, 50, 53, 53, 55, 55, 78, 78, 83, 83, 90, 90, 93, 93, 100, 100, 116, 116, 139, 139, 149, 149, 165, 165, 217, 217, 227, 227, 242, 242, 262, 262, 295, 295, 337, 337, 351, 351, 361, 361, 381, 381, 390, 390, 429, 429, 438, 438, 444, 444, 486, 486, 551, 551, 590, 590, 658, 658, 678, 678, 691, 691, 701, 701, 745, 745, 944, 944, 945, 945, 969, 969, 1000, 1000, 1024, 1024, 1065, 1065, 1101, 1101, 1128, 1128]}, "(0, 0, ζ)": {"ζ = 0": [0, 0, 0, 29, 49, 50, 51, 59, 66, 72, 74, 77, 78, 82, 84, 89, 93, 103, 111, 114, 128, 147, 166, 167, 177, 192, 201, 214, 217, 232, 249, 265, 267, 281, 293, 303, 326, 336, 341, 358, 363, 369, 379, 385, 386, 390, 396, 434, 435, 446, 447, 450, 471, 489, 540, 549, 600, 609, 620, 676, 677, 680, 690, 697, 698, 707, 731, 758, 944, 945, 945, 954, 965, 983, 1005, 1012, 1032, 1032, 1050, 1063, 1067, 1104, 1120, 1131], "ζ = 1/4*": [43, 45, 45, 50, 55, 64, 65, 67, 79, 81, 83, 83, 84, 87, 87, 91, 110, 120, 134, 150, 152, 175, 177, 181, 188, 189, 200, 212, 225, 240, 248, 253, 266, 274, 276, 276, 329, 330, 342, 354, 356, 361, 384, 386, 398, 403, 407, 423, 431, 433, 450, 465, 485, 489, 520, 537, 583, 591, 609, 668, 672, 684, 692, 701, 708, 728, 729, 742, 953, 953, 953, 957, 970, 982, 1005, 1014, 1029, 1040, 1044, 1066, 1071, 1102, 1111, 1123], "ζ = 1/2": [49, 49, 53, 53, 68, 68, 74, 74, 81, 81, 83, 83, 85, 85, 109, 109, 148, 148, 156, 156, 176, 176, 176, 176, 195, 195, 199, 199, 223, 223, 258, 258, 286, 286, 294, 294, 329, 329, 332, 332, 354, 354, 368, 368, 414, 414, 416, 416, 439, 439, 445, 445, 483, 483, 532, 532, 564, 564, 635, 635, 685, 685, 699, 699, 718, 718, 730, 730, 959, 959, 960, 960, 979, 979, 1012, 1012, 1032, 1032, 1057, 1057, 1090, 1090, 1109, 1109]}}, "density_of_states": {"bin_width_cm-1": 100, "percent_of_modes": [19, 12, 11, 12, 10, 4, 8, 5, 0, 9, 8, 3]}, "mean_frequency_cm-1": 451, "mean_frequency_by_element_cm-1": {"Rb": 72, "Al": 498, "Si": 604, "O": 496}, "debye_temperature_of_the_mean_frequency_K": 866, "widest_gap_cm-1": 185, "branch_groups": [{"branches": 68, "range_cm-1": [0, 758], "kinetic_energy_percent": {"O": 53, "Rb": 18, "Al": 17, "Si": 13}}, {"branches": 16, "range_cm-1": [943, 1170], "kinetic_energy_percent": {"O": 75, "Si": 21}}], "zero_point_energy_meV_per_atom": 83.9, "vibrational_free_energy_meV_per_atom": {"50 K": 83, "100 K": 81, "200 K": 70, "298 K": 52, "600 K": -35, "1000 K": -202}, "vibrational_entropy_J_per_K_mol_atoms": {"50 K": 2.6, "100 K": 6.9, "200 K": 14.3, "298 K": 20.4, "600 K": 34.1, "1000 K": 45.7}, "isochoric_heat_capacity_J_per_K_mol_atoms": {"50 K": 4.4, "100 K": 8.1, "200 K": 13.5, "298 K": 16.9, "600 K": 21.8, "1000 K": 23.7}, "isochoric_specific_heat_at_298_K_J_per_g_K": 0.578, "mean_on_site_force_constant_N_per_m": {"Rb": 31, "Al": 486, "Si": 776, "O": 342}, "rms_displacement_along_one_axis_at_298_K_Å": {"Rb": 0.147, "Al": 0.081, "Si": 0.079, "O": 0.116}, "rms_displacement_along_one_axis_at_0_K_Å": {"Rb": 0.055, "Al": 0.045, "Si": 0.042, "O": 0.063}, "rms_displacement_by_axis_at_298_K_Å": {"Rb": {"a": 0.128, "b": 0.159, "c": 0.152}, "Al": {"a": 0.085, "b": 0.081, "c": 0.076}, "Si": {"a": 0.084, "b": 0.079, "c": 0.075}, "O": {"a": 0.12, "b": 0.124, "c": 0.103}}}, "ground_state": {"method": "r²SCAN", "program": "dft", "energy_above_hull_meV_per_atom": 0, "magnetic_order": "none"}, "notes_on_the_results": {"notes": ["The zone's boundary is listed only where a wave doubles the cell. The softest mode there has 64% of its kinetic energy on Rb and 23% on O. Rb moves furthest."]}, "run_times": {"this_property": ["r²SCAN single point (28 atoms, 32 k-points): 26 s on 4 vCPUs (AMD EPYC).", "r²SCAN single point, 189 runs: from 8 s (28 atoms, 32 k-points) to 25 s (56 atoms, 16 k-points) on 16 vCPUs (AMD EPYC), summing to 49 min.", "r²SCAN DFPT permittivity and Born charges with their ground state (28 atoms, 24 k-points, further k-points of its own for the field's response): 19 s on 16 vCPUs (AMD EPYC).", "phonopy, phonon spectrum and thermal properties from given force constants (28 atoms): 5 s on 4 vCPUs (AMD EPYC).", "phonopy, phonon density of states from given force constants (28 atoms): 2 s on 4 vCPUs (AMD EPYC).", "phonopy, phonon dispersion from given force constants (28 atoms): 1 s on 4 vCPUs (AMD EPYC).", "Together these used 13 vCPU-hours."]}}